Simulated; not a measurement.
{"formula": "C15H12N2OS", "space_group": "P-1", "property": "orbital make-up of the electronic states", "method": {"name": "r²SCAN+rVV10, with Löwdin's projections of the states", "program": "our DFT code", "known_error": "In our tests on 61 crystals, our DFT code and VASP agreed within 0.05 eV on a centre and 1 point on a share nine times in ten, but another choice of orbitals often changes a share by 10 to 60% of itself, and typically moves a centre by 0.1 eV, or by 0.3 for an early metal's d and 0.7 for a metal's p."}, "notes": ["Our DFT code projects the states on free atoms' orbitals, made orthogonal by Löwdin's method, and our own script averages over energy, so counts and shares are approximate.", "A shell's centre is the mean energy of the middle 80% of its filled states, over all its element's atoms, and its marks are the means around their 10% and 90% points. Its count includes its share of the bonds, so a formally empty shell has one too.", "What a shell has below the lowest energy that is counted, as in the 2s bands of N, O and F, is left out, so its count can be short.", "Energies are from the valence-band top, and states are counted down to −12 eV. A shell may have gaps between its marks, so its centre is a mean and needn't be a level. Weight in a distant band can pull a mark far out, and the centre too.", "The shares of the highest filled and the lowest empty state are means over any states that are degenerate with them. Those within 0.3 eV can differ, since a flatter band nearby can outweigh that state.", "The rest of the states lies in shells that aren't named, such as most elements' outer s, or in no orbital, as between the atoms."], "caution": "The crystal's structure or ground state is in some doubt; see the notes after the results.", "values": {"filled_shells": {"C 2p": {"electrons_per_atom": 2.7, "centre_eV": -5.36, "lower_mark_eV": -9.6, "upper_mark_eV": -1.5}, "H 1s": {"electrons_per_atom": 0.7, "centre_eV": -6.23, "lower_mark_eV": -9.9, "upper_mark_eV": -3.4}, "O 2p": {"electrons_per_atom": 4.6, "centre_eV": -5.38, "lower_mark_eV": -9.7, "upper_mark_eV": -1.8}, "N 2p": {"electrons_per_atom": 3.5, "centre_eV": -4.29, "lower_mark_eV": -9.3, "upper_mark_eV": -1.6}, "S 3p": {"electrons_per_atom": 3.8, "centre_eV": -3.88, "lower_mark_eV": -8.2, "upper_mark_eV": -1.8}}, "shares_within_0.3_eV_of_the_valence_band_top_percent": {"C 2p": 71, "N 2p": 14, "O 2p": 9, "S 3p": 3, "H 1s": 2, "the rest": 1}, "shares_within_0.3_eV_of_the_conduction_band_bottom_percent": {"C 2p": 72, "N 2p": 16, "S 3p": 5, "O 2p": 4, "H 1s": 1, "the rest": 3}, "shares_of_the_highest_filled_state_percent": {"C 2p": 70, "N 2p": 13, "O 2p": 10, "S 3p": 3, "H 1s": 1, "the rest": 2}, "shares_of_the_lowest_empty_state_percent": {"C 2p": 75, "N 2p": 14, "O 2p": 4, "S 3p": 3, "H 1s": 1, "the rest": 2}}, "structure": {"cell": {"a": 3.927, "b": 10.806, "c": 14.221, "alpha": 89.96, "beta": 86.5, "gamma": 81.23}, "sites": [["C", "2i", 0.0197, 0.2789, 0.3592], ["C", "2i", 0.0428, 0.8464, 0.6264], ["C", "2i", 0.089, 0.0604, 0.3054], ["C", "2i", 0.1154, 0.6311, 0.571], ["C", "2i", 0.1296, 0.1326, 0.945], ["C", "2i", 0.2398, 0.2361, 0.8875], ["C", "2i", 0.2151, 0.3076, 0.2753], ["C", "2i", 0.2337, 0.8766, 0.5447], ["C", "2i", 0.2705, 0.088, 0.2251], ["C", "2i", 0.2985, 0.2422, 0.7918], ["C", "2i", 0.2956, 0.6639, 0.4911], ["C", "2i", 0.2998, 0.4299, 0.2598], ["C", "2i", 0.334, 0.2114, 0.209], ["C", "2i", 0.3556, 0.7875, 0.4771], ["C", "2i", 0.4268, 0.4272, 0.8246], ["H", "2i", 0.0451, 0.9649, 0.3187], ["H", "2i", 0.078, 0.5344, 0.5795], ["H", "2i", 0.0801, 0.0575, 0.8989], ["H", "2i", 0.104, 0.8361, 0.0104], ["H", "2i", 0.2176, 0.5033, 0.3123], ["H", "2i", 0.2616, 0.1679, 0.7441], ["H", "2i", 0.3286, 0.0943, 0.9922], ["H", "2i", 0.2791, 0.9726, 0.5366], ["H", "2i", 0.3721, 0.0168, 0.1729], ["H", "2i", 0.3965, 0.5937, 0.438], ["H", "2i", 0.4593, 0.6754, 0.8688], ["H", "2i", 0.5034, 0.8103, 0.4143], ["O", "2i", 0.4862, 0.7676, 0.8703], ["N", "2i", 0.402, 0.3485, 0.7561], ["N", "2i", 0.4757, 0.4567, 0.1835], ["S", "2i", 0.3157, 0.3746, 0.9363]], "relaxed_in": "r²SCAN+rVV10", "starting_structure": "a measured one from the Crystallography Open Database"}, "ground_state": {"method": "r²SCAN+rVV10", "program": "our DFT code", "energy_above_hull_meV_per_atom": 209, "magnetic_order": "none"}, "notes_on_the_results": {"notes": ["The remaining notes are on the crystal's structure and ground state.", "Its volume ends 7% smaller than in the measured structure from which it began. The calculation leaves out thermal and zero-point expansion.", "In our tests on crystals of molecules, so narrow a gap in r²SCAN+rVV10 was typically 25 to 40% narrower than HSE06's, which may itself be too narrow."]}, "run_times": {"this_property": ["Our DFT code, r²SCAN+rVV10 single point with density of states (62 atoms, 63 k-points, 336-point k-mesh for the density of states): 4.7 min on 16 vCPUs (Intel Xeon)."]}}